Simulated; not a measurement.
{"formula": "NiFeN", "space_group": "P4/mmm", "property": "orbital make-up of the electronic states", "method": {"name": "r²SCAN, with Löwdin's projections of the states", "program": "our DFT code", "known_error": "In our tests on 61 crystals, our DFT code and VASP agreed within 0.05 eV on a centre and 1 point on a share nine times in ten, but another choice of orbitals often changes a share by 10 to 60% of itself, and typically moves a centre by 0.1 eV, or by 0.3 for an early metal's d and 0.7 for a metal's p."}, "notes": ["Our DFT code projects the states on free atoms' orbitals, made orthogonal by Löwdin's method, and our own script averages over energy, so counts and shares are approximate.", "A shell's centre is the mean energy of the middle 80% of its filled states, over all its element's atoms, and its marks are the means around their 10% and 90% points. Its count includes its share of the bonds, so a formally empty shell has one too.", "What a shell has below the lowest energy that is counted, as in the 2s bands of N, O and F, is left out, so its count can be short.", "Energies are from the Fermi level, and states are counted down to −12 eV. A shell may have gaps between its marks, so its centre is a mean and needn't be a level. Weight in a distant band can pull a mark far out, and the centre too.", "Densities of states are of both spins, and are converged to about 5%, except beside narrow peaks and in dips. Those at the Fermi level are averaged over about 0.1 eV, so beside a steep edge they take in its tail.", "The rest of the states lies in shells that aren't named, such as most elements' outer s, or in no orbital, as between the atoms. Most metals' empty p shells aren't projected on, so their neighbours' counts and shares take in part of that weight.", "The remaining notes are on the crystal's structure and ground state.", "r²SCAN can give a metal moments that are too large, or that the real one lacks, and can choose the wrong order."], "caution": "The crystal's structure or ground state is in some doubt; see the notes after the results.", "structure": {"cell": {"a": 2.805, "c": 3.712}, "sites": [["Ni", "1a", 0, 0, 0], ["Fe", "1d", 0.5, 0.5, 0.5], ["N", "1b", 0, 0, 0.5]], "relaxed_in": "r²SCAN", "starting_structure": "a calculated one from the Materials Project"}, "values": {"filled_shells": {"Ni 3d": {"electrons_per_atom": 8.8, "centre_eV": -1.91, "lower_mark_eV": -4.4, "upper_mark_eV": -0.7}, "Fe 3d": {"electrons_per_atom": 6.4, "centre_eV": -3.54, "lower_mark_eV": -6.9, "upper_mark_eV": -0.9}, "N 2p": {"electrons_per_atom": 4.4, "centre_eV": -6.35, "lower_mark_eV": -8.3, "upper_mark_eV": -2.2}}, "states_at_the_fermi_level_per_eV_per_atom": 0.58, "mean_states_per_eV_per_atom_in_ranges_from_the_fermi_level": {"−1.5 to 0 eV": 1.11, "−0.3 to 0 eV": 0.72, "0 to 0.3 eV": 0.52, "0 to 1.5 eV": 0.74}, "shares_at_the_fermi_level_percent": {"Fe 3d": 47, "Ni 3d": 34, "N 2p": 12, "the rest": 6}, "states_at_the_fermi_level_per_eV_per_atom_of_its_element": {"Ni 3d": 0.59, "Fe 3d": 0.82, "N 2p": 0.21}}, "ground_state": {"method": "r²SCAN", "program": "our DFT code", "energy_above_hull_meV_per_atom": 97, "magnetic_order": "ferromagnetic", "kind_of_order_is_decided_in_this_method": false}, "notes_on_the_results": {"notes": ["Within 1.5 eV of the Fermi level the density of states, per eV and atom and averaged over about 0.1 eV, is highest (1.50) at −1.00 eV. It stays above half of that from −2.68 to −0.18 eV. Within 1.5 eV of the Fermi level it is lowest (0.48) at +0.15 eV.", "The remaining notes are on the crystal's structure and ground state.", "The magnetic order is undecided, since the lowest states are too close to rank with confidence."]}, "run_times": {"this_property": ["Our DFT code, r²SCAN single point with density of states (3 atoms, 1,690 k-points, 9,522-point k-mesh for the density of states, spin-polarised): 32 s on 4 vCPUs (Intel Xeon)."]}}